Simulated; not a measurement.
{"formula": "Ba2Mg6Ga3", "space_group": "P-62m", "property": "electric field gradients and quadrupole couplings", "method": {"name": "r²SCAN", "program": "dft", "known_error": "In our tests on 74 crystals, 83 quadrupole couplings of various elements lay typically 10% from the measured ones, and within 25% four times in five, though small ones can be far off."}, "notes": ["The gradients are for atoms at rest. Vzz is the tensor's principal value of largest size. A coupling is the size of eQVzz/h, for the isotope's tabulated quadrupole moment Q (Stone, IAEA, INDC(NDS)-0833, 2021). A site's number counts its element's sites in the structure's order."], "caution": "Some of these results are doubtful; see the notes after them.", "values": {"sites": {"Ba": {"Vzz_1e21_V_per_m2": -1.3, "asymmetry": 0.0, "isotope": "137Ba", "quadrupole_coupling_size_MHz": 7.4, "highest_NQR_line_MHz": 3.7}, "Mg1": {"Vzz_1e21_V_per_m2": -1.15, "asymmetry": 0.61, "isotope": "25Mg", "quadrupole_coupling_size_MHz": 5.56, "highest_NQR_line_MHz": 1.57}, "Mg2": {"Vzz_1e21_V_per_m2": -1.59, "asymmetry": 0.36, "isotope": "25Mg", "quadrupole_coupling_size_MHz": 7.64, "highest_NQR_line_MHz": 2.24}, "Ga": {"Vzz_1e21_V_per_m2": -2.6, "asymmetry": 0.13, "Vzz_axis": "along c", "isotope": "69Ga", "quadrupole_coupling_size_MHz": 10.8, "highest_NQR_line_MHz": 5.39}}}, "structure": {"cell": {"a": 8.653, "c": 4.684}, "sites": [["Ba", "2c", "1/3", "2/3", 0], ["Mg", "3f", 0.2048, 0, 0], ["Mg", "3g", 0.7103, 0, 0.5], ["Ga", "3g", 0.3681, 0, 0.5]], "relaxed_in": "r²SCAN", "starting_structure": "a calculated one from the Alexandria database"}, "ground_state": {"method": "r²SCAN", "program": "dft", "energy_above_hull_meV_per_atom": 71, "magnetic_order": "none"}, "notes_on_the_results": {"notes": ["At Ga, a coarser mesh of k-points changes the gradient by 12%.", "By Löwdin's projections, Ga's p orbital along the axis of Vzz holds 1.09 electrons, and the two across it 1.06 each on average. These counts move charge from anions to cations, so they compare only between sites with like neighbours, and to about 0.03 electron. In our tests an imbalance of under 0.2 electron followed the gradient poorly.", "At Ba, Mg1 and Mg2, a coarser mesh of k-points may change the gradient by up to a quarter, or by 0.04 × 10²¹ V/m² where it is small."]}, "run_times": {"this_property": ["r²SCAN single point with electric field gradients (11 atoms, 896 k-points): 17 s on 16 vCPUs (AMD EPYC).", "r²SCAN single point with electric field gradients (11 atoms, 396 k-points): 40 s on 4 vCPUs (AMD EPYC).", "r²SCAN single point (11 atoms, 396 k-points): 54 s on 4 vCPUs (AMD EPYC).", "Together these used 11 vCPU-minutes."]}}